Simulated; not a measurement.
{"formula": "Cs6TeBr4", "space_group": "Cmcm", "property": "electric field gradients and quadrupole couplings", "method": {"name": "r²SCAN+rVV10", "program": "dft", "known_error": "In our tests on 74 crystals, 83 quadrupole couplings of various elements lay typically 10% from the measured ones, and within 25% four times in five, though small ones can be far off."}, "notes": ["The gradients are for atoms at rest. Vzz is the tensor's principal value of largest size. A coupling is the size of eQVzz/h, for the isotope's tabulated quadrupole moment Q (Stone, IAEA, INDC(NDS)-0833, 2021). A site's number counts its element's sites in the structure's order.", "Spin–orbit coupling is left out, which can move the gradients at and beside Te. In our tests it moved some heavy elements' by next to nothing, and Bi's in Bi₂Se₃ by over half.", "The remaining notes are on the crystal's structure and ground state.", "The gap in r²SCAN+rVV10 is typically 20 to 30% too narrow, by our tests."], "caution": "Some of these results are doubtful; see the notes after them.", "structure": {"cell": {"a": 5.224, "b": 16.565, "c": 25.282}, "sites": [["Cs", "4a", 0, 0, 0], ["Cs", "4c", 0, 0.1845, 0.25], ["Cs", "8f", 0, 0.2651, 0.5929], ["Cs", "8f", 0, 0.4485, 0.1655], ["Te", "4c", 0, 0.8403, 0.25], ["Br", "8f", 0, 0.0917, 0.1261], ["Br", "8f", 0, 0.3594, 0.0376]], "relaxed_in": "r²SCAN+rVV10", "starting_structure": "a calculated one from the Alexandria database"}, "values": {"sites": {"Cs1": {"Vzz_1e21_V_per_m2": 2.57, "asymmetry": 0.96, "isotope": "133Cs", "quadrupole_coupling_size_MHz": 0.213, "highest_NQR_line_MHz": 0.041}, "Cs2": {"Vzz_1e21_V_per_m2": 2.52, "asymmetry": 0.14, "isotope": "133Cs", "quadrupole_coupling_size_MHz": 0.209, "highest_NQR_line_MHz": 0.045}, "Cs3": {"Vzz_1e21_V_per_m2": 1.87, "asymmetry": 0.9, "isotope": "133Cs", "quadrupole_coupling_size_MHz": 0.155, "highest_NQR_line_MHz": 0.03}, "Cs4": {"Vzz_1e21_V_per_m2": 9.42, "asymmetry": 0.01, "isotope": "133Cs", "quadrupole_coupling_size_MHz": 0.782, "highest_NQR_line_MHz": 0.167}, "Te": {"Vzz_1e21_V_per_m2": -8.76, "asymmetry": 0.41}, "Br1": {"Vzz_1e21_V_per_m2": 1.4, "asymmetry": 0.89, "Vzz_axis": "along a", "isotope": "79Br", "quadrupole_coupling_size_MHz": 10.4, "highest_NQR_line_MHz": 5.86}, "Br2": {"Vzz_1e21_V_per_m2": -0.76, "asymmetry": 0.49, "Vzz_axis": "at 60° to its shortest bond (to Cs)", "isotope": "79Br", "quadrupole_coupling_size_MHz": 5.7, "highest_NQR_line_MHz": 2.96}}}, "ground_state": {"method": "r²SCAN+rVV10", "program": "dft", "energy_above_hull_meV_per_atom": 61, "magnetic_order": "none"}, "notes_on_the_results": {"notes": ["By Löwdin's projections, Br1's p orbital along the axis of Vzz holds 1.81 electrons, and the two across it 1.82 each on average; Br2's p orbital along the axis of Vzz holds 1.82 electrons, and the two across it 1.81 each on average. These counts move charge from anions to cations, so they compare only between sites with like neighbours, and to about 0.03 electron. In our tests an imbalance of under 0.2 electron followed the gradient poorly.", "Where the asymmetry is near 1, Vzz's sign and axis say little."]}, "run_times": {"this_property": ["r²SCAN+rVV10 single point with electric field gradients (22 atoms, 40 k-points): 25 s on 16 vCPUs (Intel Xeon).", "r²SCAN+rVV10 single point (22 atoms, 40 k-points): 37 s on 16 vCPUs (Intel Xeon).", "Together these used 17 vCPU-minutes."]}}